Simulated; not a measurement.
{"material": "Al0.67Sc0.33N with Ti on 8.33% of the cation sites and C on 8.33% of the anion sites, stress-free", "series": ["Wurtzites with 4 Ti on cation sites and 4 C on anion sites, in a cell of 48 formula units, stress-free: the host changes", "Al0.67Sc0.33N with 4 X on cation sites and 4 C on anion sites, in a cell of 48 formula units, stress-free: the element X changes", "Al0.67Sc0.33N with n Ti on cation sites and n C on anion sites, in a cell of 48 formula units, stress-free: the number n changes"], "method": "Plane-wave PAW DFT in our DFT code, with static nuclei, in a neutral periodic cell of 48 formula units, Al28Sc16Ti4C4N44. Structures were searched with the learned potential PET-MAD, which also proposed the steps, and relaxed on r²SCAN+rVV10's forces at the k-point (¼, ¼, ¼). Values in r²SCAN, PBEsol and LDA are each relaxed again in that functional, on its own lattice, and HSE06's are single points on the r²SCAN+rVV10 structures. Energies, gaps and charges are taken on four k-points that include Γ, after a search for lower electronic states, which also tries spin in the main method, and in the others if the gap is narrow. A gap is between the last filled and the first empty level there, a defect's included. The smooth cutoff is centred at 570 eV, or 510 eV in HSE06. The cell's size and c/a are free, and it keeps its hexagonal or cubic shape. The cations are in one fixed quasi-random arrangement. Coordinations are Hoppe's effective ones, with their weighted bond lengths. PET-MAD tried each compensating vacancy or guest anion on each site in turn, separately in each stress-free phase. The layered structure is the wurtzite's own cell, relaxed with each column's mean buckling held at zero, so it needn't be a minimum. Rock salt and zinc blende have a quasi-random arrangement of their own. Two cells' levels are lined up by the mean electrostatic potential at their N atoms. There is no vibrational, surface or interface energy.", "known_errors": ["The checks against measurements give mean differences, for r²SCAN+rVV10 unless another method is named. Our marks were set beforehand. A value's is in brackets, and changes between compositions or stresses have to be within 50% of their size, with 80% going the right way.", "The lattice constant a, against AlScN and GaScN films: 0.8% off on 13 values (mark 1%); the changes are 31% off; 9 of 9 go the right way. This met our marks.", "The ratio c/a, against AlScN, AlBN, GaScN and ZnMgO films: 0.9% off on 20 values (mark 1.5%); the changes are 33% off; 12 of 12 go the right way. This met our marks.", "The HSE06 gap, against AlScN, AlBN, AlYN and ZnMgO films: 12% off on 13 values (mark 10%); the changes are 39% off; 7 of 8 go the right way. This missed our marks.", "The dopant's share past which rock salt is lower than wurtzite, against where it first appears in films: 33% off on 4 values (mark 25%). This missed our marks. It's 49% against 35 to 40% in AlScN, 37% against 58% in ZnMgO, and 19% against 30% in AlCrN.", "Other dopants weren't checked, nor the effects of vacancies or strain.", "VASP's r²SCAN+rVV10 differs by 1% on 7 energies (of 339 meV per formula unit on average).", "In undoped crystals, on 33 energies (of 350 meV per formula unit on average), the differences from the RPA are 3% for r²SCAN+rVV10, 5% for r²SCAN, 9% for PBEsol, 6% for LDA and 4% for HSE06.", "A doped cell's stress-free phases are searched twice, the second time harder. So a lower form may remain.", "Another quasi-random arrangement of the dopants changed 36 energies between phases by 5% on average, and 27 meV per formula unit at most."], "doubts": ["Some of these results are doubtful; see the notes after them."], "energy_over_the_wurtzite_phase_meV_per_formula_unit": {"layered hexagonal (held flat)": {"r²SCAN+rVV10": 59.9, "r²SCAN": 69.9, "PBEsol": 27.2, "LDA": 18.0, "HSE06": 59.7, "methods_agree_on_the_sign": "yes"}, "rock salt": {"r²SCAN+rVV10": 64.4, "r²SCAN": 109.8, "PBEsol": -10.1, "LDA": -33.4, "HSE06": 74.9, "methods_agree_on_the_sign": "no"}, "zinc blende": {"r²SCAN+rVV10": 129.5, "r²SCAN": 126.8, "PBEsol": 126.6, "LDA": 133.8, "HSE06": 131.6, "methods_agree_on_the_sign": "yes"}}, "lowest_of_these": {"r²SCAN+rVV10": "wurtzite", "r²SCAN": "wurtzite", "PBEsol": "rock salt", "LDA": "rock salt", "HSE06": "wurtzite"}, "changes": {"from": "AlN with Sc on 33.3% of the cation sites, stress-free", "the layered hexagonal (held flat) phase's energy over the wurtzite phase's, in meV per formula unit": {"r²SCAN+rVV10": -15.7, "r²SCAN": -16.4, "PBEsol": -13.5, "LDA": -13.0, "HSE06": -14.4, "methods_agree_on_the_sign": "yes"}, "the rock salt phase's energy over the wurtzite phase's, in meV per formula unit": {"r²SCAN+rVV10": -37.5, "r²SCAN": -37.6, "PBEsol": -36.5, "LDA": -36.7, "HSE06": -34.1, "methods_agree_on_the_sign": "yes"}, "the zinc blende phase's energy over the wurtzite phase's, in meV per formula unit": {"r²SCAN+rVV10": 25.9, "r²SCAN": 24.7, "PBEsol": 27.7, "LDA": 30.6, "HSE06": 24.7, "methods_agree_on_the_sign": "yes"}, "the wurtzite phase's gap, in eV": {"r²SCAN+rVV10": -1.07, "r²SCAN": -1.12, "PBEsol": -0.87, "LDA": -0.88, "HSE06": -1.2, "methods_agree_on_the_sign": "yes"}, "the wurtzite phase's last filled and first empty levels, in eV": {"HSE06": [0.91, -0.29]}}, "phases": {"wurtzite": {"search": "PET-MAD relaxed 251 starts, of which 250 kept this phase, and r²SCAN+rVV10 refined 18.", "r²SCAN+rVV10": {"a_A": 3.306, "c_A": 4.939, "c_over_a": 1.494, "mean_u": 0.4031, "least_and_most_buckling_of_a_column_A": [0.28, 0.59], "volume_per_cation_site_A3": 23.38, "by_element": {"Al": {"coordination": 4.0, "bond_A": 1.915, "bader_charge_e": 2.49}, "Sc": {"coordination": 4.0, "bond_A": 2.091, "bader_charge_e": 1.88}, "Ti": {"coordination": 4.0, "bond_A": 1.964, "bader_charge_e": 1.91}, "N": {"coordination": 3.8, "bond_A": 1.954, "bader_charge_e": -2.23}, "C": {"coordination": 3.9, "bond_A": 2.023, "bader_charge_e": -2.28}}}, "r²SCAN": {"a_A": 3.307, "c_A": 4.964}, "PBEsol": {"a_A": 3.317, "c_A": 4.892}, "LDA": {"a_A": 3.296, "c_A": 4.825}, "gap_eV": {"r²SCAN+rVV10": 2.63, "r²SCAN": 2.63, "PBEsol": 2.32, "LDA": 2.26, "HSE06": 3.38}, "lowest_sites_found": [{"what": "C", "bonded_sites": ["Al", "Al", "Sc", "Ti"], "nearest_dopant_A": 1.9}, {"what": "C", "bonded_sites": ["Al", "Sc", "Sc", "Ti"], "nearest_dopant_A": 2.0}, {"what": "C", "bonded_sites": ["Al", "Al", "Ti", "Ti"], "nearest_dopant_A": 2.0}, {"what": "C", "bonded_sites": ["Al", "Sc", "Ti", "Ti"], "nearest_dopant_A": 1.9}]}, "layered hexagonal (held flat)": {"r²SCAN+rVV10": {"a_A": 3.452, "c_A": 4.315, "c_over_a": 1.25, "mean_u": 0.5, "least_and_most_buckling_of_a_column_A": [0.0, 0.0], "volume_per_cation_site_A3": 22.26, "by_element": {"Al": {"coordination": 4.5, "bond_A": 1.984, "bader_charge_e": 2.5}, "Sc": {"coordination": 4.8, "bond_A": 2.12, "bader_charge_e": 1.86}, "Ti": {"coordination": 4.7, "bond_A": 2.027, "bader_charge_e": 1.95}, "N": {"coordination": 4.5, "bond_A": 2.023, "bader_charge_e": -2.24}, "C": {"coordination": 4.7, "bond_A": 2.062, "bader_charge_e": -2.27}}}, "r²SCAN": {"a_A": 3.457, "c_A": 4.322}, "PBEsol": {"a_A": 3.455, "c_A": 4.298}, "LDA": {"a_A": 3.429, "c_A": 4.258}, "gap_eV": {"r²SCAN+rVV10": 1.01, "r²SCAN": 1.03, "PBEsol": 0.68, "LDA": 0.62, "HSE06": 1.72}, "last_filled_and_first_empty_levels'_shifts_from_the_wurtzite_phase_eV": {"HSE06": [0.96, -0.7]}}, "rock salt": {"search": "PET-MAD relaxed 251 starts, of which 251 kept this phase, and r²SCAN+rVV10 refined 18.", "r²SCAN+rVV10": {"a_A": 4.243, "volume_per_cation_site_A3": 19.1, "by_element": {"Al": {"coordination": 5.8, "bond_A": 2.082, "bader_charge_e": 2.52}, "Sc": {"coordination": 5.9, "bond_A": 2.171, "bader_charge_e": 1.88}, "Ti": {"coordination": 5.6, "bond_A": 2.092, "bader_charge_e": 1.97}, "N": {"coordination": 5.8, "bond_A": 2.11, "bader_charge_e": -2.25}, "C": {"coordination": 5.8, "bond_A": 2.096, "bader_charge_e": -2.38}}}, "r²SCAN": {"a_A": 4.249}, "PBEsol": {"a_A": 4.238}, "LDA": {"a_A": 4.203}, "gap_eV": {"r²SCAN+rVV10": 0.72, "r²SCAN": 0.74, "PBEsol": 0.32, "LDA": 0.25, "HSE06": 1.35}, "last_filled_and_first_empty_levels'_shifts_from_the_wurtzite_phase_eV": {"HSE06": [0.78, -1.26]}, "lowest_sites_found": [{"what": "C", "bonded_sites": ["Al", "Al", "Al", "Al", "Al", "Ti"], "nearest_dopant_A": 2.1}, {"what": "C", "bonded_sites": ["Al", "Al", "Sc", "Sc", "Ti", "Ti"], "nearest_dopant_A": 2.1}, {"what": "C", "bonded_sites": ["Al", "Al", "Sc", "Sc", "Ti", "Ti"], "nearest_dopant_A": 2.1}, {"what": "C", "bonded_sites": ["Al", "Al", "Al", "Sc", "Ti", "Ti"], "nearest_dopant_A": 2.1}]}, "zinc blende": {"search": "PET-MAD relaxed 251 starts, of which 251 kept this phase, and r²SCAN+rVV10 refined 18.", "r²SCAN+rVV10": {"a_A": 4.564, "volume_per_cation_site_A3": 23.76, "by_element": {"Al": {"coordination": 4.0, "bond_A": 1.922, "bader_charge_e": 2.47}, "Sc": {"coordination": 4.0, "bond_A": 2.081, "bader_charge_e": 1.86}, "Ti": {"coordination": 4.0, "bond_A": 1.961, "bader_charge_e": 1.89}, "N": {"coordination": 3.8, "bond_A": 1.96, "bader_charge_e": -2.21}, "C": {"coordination": 3.9, "bond_A": 2.002, "bader_charge_e": -2.33}}}, "r²SCAN": {"a_A": 4.57}, "PBEsol": {"a_A": 4.563}, "LDA": {"a_A": 4.525}, "gap_eV": {"r²SCAN+rVV10": 2.13, "r²SCAN": 2.15, "PBEsol": 1.81, "LDA": 1.79, "HSE06": 2.76}, "last_filled_and_first_empty_levels'_shifts_from_the_wurtzite_phase_eV": {"HSE06": [-0.11, -0.73]}, "lowest_sites_found": [{"what": "C", "bonded_sites": ["Al", "Al", "Al", "Ti"], "nearest_dopant_A": 2.0}, {"what": "C", "bonded_sites": ["Al", "Al", "Al", "Ti"], "nearest_dopant_A": 2.0}, {"what": "C", "bonded_sites": ["Al", "Al", "Ti", "Ti"], "nearest_dopant_A": 2.0}, {"what": "C", "bonded_sites": ["Sc", "Sc", "Ti", "Ti"], "nearest_dopant_A": 2.0}]}}, "r²SCAN+rVV10_structure_of_the_wurtzite_phase": {"cell_A": [[9.919, 0.0, 0.0], [0.0, 11.454, 0.0], [0.0, 0.0, 9.878]], "fractional_positions": {"Al": "0.0003 0.0071 0.0040; 0.1650 0.2392 0.0035; 0.9986 0.1589 0.2545; 0.9942 0.0067 0.5063; 0.1534 0.2518 0.4996; 0.9950 0.1640 0.7552; 0.1581 0.9272 0.2592; 0.9906 0.4940 0.5093; 0.9962 0.6754 0.7501; 0.1605 0.9218 0.7513; 0.3345 0.1688 0.2636; 0.5061 0.4060 0.2634; 0.5114 0.2466 0.5026; 0.3389 0.5003 0.0111; 0.5002 0.7519 0.9999; 0.5107 0.9207 0.2610; 0.5133 0.7519 0.5083; 0.5044 0.9135 0.7481; 0.8357 0.2381 0.0029; 0.6699 0.1598 0.2592; 0.6739 0.9977 0.5067; 0.8326 0.2449 0.5035; 0.6740 0.1604 0.7507; 0.8371 0.9240 0.2607; 0.6749 0.5027 0.5052; 0.8290 0.7526 0.5095; 0.6717 0.6738 0.7521; 0.8388 0.9234 0.7487", "Sc": "0.1615 0.4087 0.2279; 0.9943 0.5036 0.9788; 0.1656 0.7569 0.9994; 0.1588 0.7561 0.4874; 0.3334 0.9984 0.0065; 0.5024 0.2522 0.9983; 0.3377 0.9990 0.4852; 0.3310 0.1624 0.7356; 0.5033 0.4164 0.7343; 0.3435 0.6716 0.2451; 0.3289 0.4940 0.4796; 0.3333 0.6694 0.7418; 0.6690 0.9981 0.9965; 0.8278 0.4075 0.2420; 0.8329 0.7612 0.9912; 0.6674 0.6707 0.2478", "Ti": "0.1666 0.4096 0.7557; 0.9898 0.6686 0.2552; 0.8272 0.4105 0.7458; 0.6565 0.5017 0.9957", "N": "0.9968 0.0020 0.1979; 0.1660 0.2267 0.1986; 0.9938 0.1663 0.4466; 0.1431 0.4103 0.4452; 0.9993 0.0049 0.6963; 0.1475 0.2477 0.6922; 0.0001 0.1657 0.9473; 0.9894 0.5099 0.1930; 0.9785 0.6572 0.4545; 0.1500 0.9328 0.4485; 0.1538 0.7607 0.7063; 0.9978 0.6761 0.9405; 0.1551 0.9305 0.9437; 0.3393 0.0031 0.2296; 0.5041 0.2442 0.2143; 0.3327 0.1853 0.4602; 0.5205 0.4097 0.4590; 0.3346 0.9836 0.6995; 0.5175 0.2399 0.6959; 0.3276 0.1672 0.9460; 0.4948 0.4273 0.9451; 0.3496 0.4888 0.2160; 0.5079 0.7701 0.1898; 0.3493 0.6763 0.4622; 0.5225 0.9098 0.4510; 0.3224 0.4933 0.6901; 0.5167 0.7545 0.6981; 0.3449 0.6613 0.9652; 0.4992 0.9052 0.9380; 0.6708 0.0008 0.2096; 0.8341 0.2298 0.1964; 0.6708 0.1610 0.4517; 0.8290 0.4106 0.4617; 0.6699 0.9982 0.7012; 0.8337 0.2388 0.6952; 0.6761 0.1672 0.9408; 0.6507 0.4935 0.1928; 0.8381 0.7659 0.2039; 0.6711 0.6658 0.4580; 0.8365 0.9174 0.4548; 0.6766 0.5144 0.6982; 0.8325 0.7584 0.7048; 0.6569 0.6677 0.9478; 0.8483 0.9311 0.9378", "C": "0.1801 0.4078 0.9596; 0.1543 0.7569 0.2244; 0.9962 0.5015 0.7181; 0.8111 0.4042 0.9479"}}, "notes_on_the_results": {"doubts": ["In the r²SCAN+rVV10 relaxation's own k-point and electronic state, the rock salt phase lies at 62.3 meV per formula unit, and not 64.4."]}, "run_times": ["one phase's search with PET-MAD, and its r²SCAN+rVV10 relaxations in our DFT code, 6 runs (96 atoms): 699 to 2,819 s each on 8 vCPUs (AMD EPYC 9755, Intel Xeon).", "one route's r²SCAN+rVV10 relaxations and elastic bands in our DFT code, with starts and steps from PET-MAD (96 atoms): 923 s on 8 vCPUs (AMD EPYC 9755).", "r²SCAN+rVV10 single points in our DFT code, with a search for lower electronic states and Bader charges (96 atoms): 1,421 s on 8 vCPUs (Intel Xeon Platinum 8488C).", "the phases, bands and saddle relaxed again in r²SCAN, in our DFT code, with steps from PET-MAD (96 atoms): 552 s on 8 vCPUs (AMD EPYC 9755).", "r²SCAN single points in our DFT code, with a search for lower electronic states (96 atoms): 477 s on 8 vCPUs (AMD EPYC 9755).", "the phases, bands and saddle relaxed again in PBEsol, in our DFT code, with steps from PET-MAD (96 atoms): 630 s on 8 vCPUs (AMD EPYC 9755).", "PBEsol single points in our DFT code, with a search for lower electronic states (96 atoms): 357 s on 8 vCPUs (AMD EPYC 9755).", "the phases, bands and saddle relaxed again in LDA, in our DFT code, with steps from PET-MAD (96 atoms): 624 s on 8 vCPUs (AMD EPYC 9755).", "LDA single points in our DFT code, with a search for lower electronic states (96 atoms): 297 s on 8 vCPUs (Intel Xeon 6975P-C).", "HSE06 single points in our DFT code, with a search for lower electronic states (96 atoms): 109 s on one H100."]}